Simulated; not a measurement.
{"formula": "KRhP", "space_group": "P4/nmm", "property": "plasma frequency and Fermi velocity", "method": {"name": "r²SCAN+rVV10", "program": "Our DFT code and BoltzTraP2 26.3.1", "known_error": "In our tests on 28 metals, its plasma frequencies missed the measured ones by 13% in the median and were mostly too high, most of all in the magnets Fe and FeSn, at 1.7 and 2.6 times the measured."}, "notes": ["BoltzTraP2 interpolated the bands from 315 irreducible k-points. The sums over the Fermi surface are at 300 K, without spin–orbit coupling. The plasma frequency is Drude's, unscreened. All electrons are taken to have one mean free path λ, which isn't calculated. Correlations that make electrons heavier are left out."], "values": {"plasma_frequency_eV": 3.09, "rms_fermi_velocity_1e5_m_per_s": 4.33, "resistivity_times_mean_free_path_1e-16_ohm_m2": 23.4, "lowest_plasma_frequency_eV": 0.79, "highest_plasma_frequency_eV": 3.74, "resistivity_times_mean_free_path_along_best_axis_1e-16_ohm_m2": 16.0, "resistivity_times_mean_free_path_along_worst_axis_1e-16_ohm_m2": 297}, "structure": {"origin_choice": 2, "cell": {"a": 3.906, "c": 10.423}, "sites": [["K", "2c", 0.25, 0.25, 0.294], ["Rh", "2a", 0.75, 0.25, 0], ["P", "2c", 0.25, 0.25, 0.8773]], "relaxed_in": "r²SCAN+rVV10", "starting_structure": "a calculated one, made by putting other elements into a structure from the Materials Project or the Crystallography Open Database and relaxing it with the learned potential PET-OMat"}, "ground_state": {"method": "r²SCAN+rVV10", "program": "our DFT code", "energy_above_hull_meV_per_atom": 0, "magnetic_order": "none"}, "repeats": [{"of": "a sum over the Fermi surface", "report": ["Fermi surface at 300 K, on the structure that our DFT code relaxed, by BoltzTraP2 on VASP's bands in r²SCAN+rVV10 without spin–orbit coupling.", "The plasma frequency is 3.74 eV in the ab plane and 0.78 along c, with a root mean square of 3.09. The root-mean-square velocity is 4.34 × 10⁵ m/s. On its own k-mesh and at 300 K, this sum has 0.52 states per eV and atom at the Fermi level.", "With one mean free path for all electrons, the resistivity times that path is 16.0 × 10⁻¹⁶ Ω m² in the ab plane and 306 along c, with a harmonic mean of 23.4.", "Each run chooses its own uniform k-mesh, which here has 3,468 points, so part of any difference from another run may be the mesh's."], "run_times": {"this_calculation": ["BoltzTraP2, band interpolation and Boltzmann transport, 3 runs (6 atoms, 4 bands): from 2 s (56 irreducible k-points) to 2 s (315 irreducible k-points) on 4 vCPUs (AMD EPYC), summing to 6 s."]}}], "notes_on_the_results": {"notes": ["The plasma frequency is 3.74 eV in the ab plane and 0.79 along c, with a root mean square of 3.09. On their own k-mesh, these sums have 0.52 states per eV and atom at the Fermi level.", "The resistivity times λ is 16.0 × 10⁻¹⁶ Ω m² in the ab plane and 297 along c, with a harmonic mean of 23.4."]}, "run_times": {"this_property": ["Our DFT code, r²SCAN+rVV10 single point with band energies (6 atoms, 294 k-points, bands at 56 k-points): 6 s on 4 vCPUs (AMD EPYC).", "Our DFT code, r²SCAN+rVV10 single point with band energies, 4 runs (6 atoms, 294 k-points): from 6 s (bands at 140 k-points) to 23 s (bands at 315 k-points) on 16 vCPUs (Intel Xeon), summing to 50 s.", "BoltzTraP2, band interpolation and Boltzmann transport, 3 runs (6 atoms, 4 bands): from 2 s (315 irreducible k-points) to 3 s (140 irreducible k-points) on 4 vCPUs (AMD EPYC), summing to 8 s.", "Together these used 14 vCPU-minutes."]}}